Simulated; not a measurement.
{"formula": "BaMgF4", "space_group": "Cmc2_1", "property": "relaxed structure and ground state", "method": {"name": "r²SCANh", "program": "dft", "in_general": "The crystal is relaxed with density functional theory in a plane-wave PAW code, using r²SCANh, a hybrid of r²SCAN with a tenth of exact exchange, with spin. DFT starts from a learned potential's guess (PET-MAD or PET-OMat) where that lies near the starting structure, and from the starting structure too where the guess goes far. A few collinear magnetic orders are tried wherever a moment survives, and the relaxation keeps the starting symmetry unless such an order lowers it. All this is at 0 K, for perfectly ordered crystals, without zero-point energy, spin–orbit coupling, a Hubbard U or long-range dispersion forces. Here r²SCAN relaxes each crystal first and searches its magnetic orders. r²SCANh then relaxes it again on a coarser k-mesh, and its energy is corrected to the usual mesh by the change that r²SCAN shows between the two. That leaves an error of about 2 meV per atom in an insulator, and up to 20 in a metal. Where both functionals give a crystal no moments and a gap of over 0.15 eV, and r²SCAN shows that the coarser mesh displaces its structure, that is corrected in the same way."}, "values": {"volume_Å3_per_atom": 14.4, "density_g_per_cm3": 4.57, "formation_energy_eV_per_atom": -4.056, "band_gap_eV": 9.06, "least_direct_gap_eV": 9.08, "magnetic_order": "none"}, "structure": {"cell": {"a": 4.117, "b": 14.452, "c": 5.808}, "sites": [["Ba", "4a", 0, 0.148, 0], ["Mg", "4a", 0, 0.4142, 0.0367], ["F", "4a", 0, 0.079, 0.5457], ["F", "4a", 0, 0.304, 0.2336], ["F", "4a", 0, 0.3332, 0.7723], ["F", "4a", 0, 0.4752, 0.3466]], "relaxed_in": "r²SCANh", "starting_structure": "a measured one from the Crystallography Open Database", "before_relaxation": {"space_group": "Cmc2_1", "cell": {"a": 4.127, "b": 14.515, "c": 5.82}, "sites": [["Ba", "4a", 0, 0.1483, 0], ["Mg", "4a", 0, 0.4145, 0.0342], ["F", "4a", 0, 0.0789, 0.5434], ["F", "4a", 0, 0.3045, 0.2297], ["F", "4a", 0, 0.3347, 0.7692], ["F", "4a", 0, 0.4755, 0.345]]}}, "measured": ["Measured at 250 K: a = 4.127 Å, b = 14.515 Å and c = 5.820 Å (Posse et al., Acta Crystallographica B, 2009; COD 2104451). The relaxed volume is 0.9% smaller. In the measured cell, the relaxed fractional coordinates put every atom within 0.03 Å of its measured place."], "notes_on_the_results": {"notes": ["Relaxed BaMgF₄: space group Cmc2_1, 12 atoms in the primitive cell, 14.40 Å³ per atom, 4.57 g/cm³", "Neighbours: Ba has 11 F at 2.61 to 3.32 Å [2 more F at 3.81 Å]. Mg has 6 F at 1.93 to 2.06 Å [MgF₆ octahedron, angles 80 to 99°]. F1 has 2 Mg at 2.06 Å (174° apart) and 3 Ba (1 at 2.82, 1 at 3.29 and 1 at 3.32 Å). F2 has 1 Mg at 1.96 Å and 3 Ba (1 at 2.63 and 2 at 2.67 Å). F3 has 1 Mg at 1.93 Å and 3 Ba (2 at 2.61 and 1 at 2.98 Å). F4 has 2 Mg at 1.94 and 2.00 Å (151° apart) and 2 Ba at 2.86 Å. The shortest Ba–Mg distance is 3.50 Å and Mg–Mg 3.82 Å.", "Formation energy: −4.056 eV per atom, from bcc Ba (space group Im-3m), hcp Mg (space group P6_3/mmc) and F₂ molecules.", "Magnetism: no moments.", "r²SCAN had relaxed the crystal to 14.48 Å³ per atom.", "Band gap (r²SCANh): 9.06 eV, indirect, from a point near k = (0.49, 0, 0.4) to Γ. The least direct gap is 9.08 eV, at Γ. On this structure r²SCAN's gap is 8.04 eV, from a point near k = (0.46, 0.02, 0) to Γ, and its least direct gap is 8.07 eV. Here k is in the reciprocal axes of the conventional cell."]}, "run_times": {"this_calculation": ["r²SCAN single point, 4 runs (12 atoms): from 6 s (36 k-points) to 18 s (48 k-points, spin-polarised) on 4 vCPUs (AMD EPYC), summing to 49 s.", "r²SCAN relaxation (12 atoms, 48 k-points, 8 steps): 29 s on 4 vCPUs (AMD EPYC).", "r²SCANh relaxation (12 atoms, 36 k-points, 4 steps): 2.2 min on 16 vCPUs (Intel Xeon).", "r²SCAN single point with band energies, 3 runs (12 atoms, 48 k-points): from 6 s (bands at 11 k-points) to 16 s (bands at 83 k-points) on 4 vCPUs (AMD EPYC), summing to 30 s.", "r²SCANh single point with band energies (12 atoms, 36 k-points, bands at 3 k-points): 25 s on 16 vCPUs (AMD EPYC).", "Together these used 50 vCPU-minutes."]}}